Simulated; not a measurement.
{"material": "amorphous SiO₂/largely crystalline HfO₂ with an oxide layer of 75% Ti and 25% Ta", "family": "dipole layers between amorphous silica and largely crystalline hafnia", "design": {"dopant": "Ti", "codopant": "Ta", "share": 25}, "added_cations_1e14_per_cm2": {"Ta": 1.81, "Ti": 5.44}, "method": "Learned potentials made this structure. NEP89 quenched the two films, and PET-MAD relaxed them, and then, with every mass set to 25 u, melted the middle of the stack at 5000 K, held it at 3200 K for 4.5 ps, cooled it to 1400 K in 9 ps and then to 100 K, and relaxed it. r²SCAN at 500 eV (PAW, Γ point, dipole correction) then relaxed it for up to 12 steps, towards 0.12 eV/Å. Atoms tagged 0 stayed where the potentials put them, and those tagged 2 moved as one body. The undoped stacks' and crystalline oxides' values were calculated beforehand in the DFT code, with the same PAW files. A threshold shift is the vacuum step of a blank, which is the same stack with a layer of HfO₂, less this stack's.", "check_against_measurements": "This method missed its check: for six elements, differences between mean shifts were 0.32 V off, where 0.25 was allowed and predicting no change gives 0.44. That supports a large change's direction, and not its size. The other quantities are unchecked. Measured with Ti alone, in other stacks: about +0.25 V for 1 nm of its oxide (Maeng et al., Applied Physics Letters 96, 082905, 2010).", "limits": "There is no silicon channel, gate metal or fixed charge, and the layer was put at the interface by hand. The potentials have no explicit long-range electrostatics. PET-MAD's energies favour large dipoles more than r²SCAN's do, so it probably exaggerates differences between layers. The slab's free faces can set its gap. The melt's height is fixed by an assumed volume for each oxide, which the added thickness mostly repeats.", "note": "This is one small glass. Its step scatters from glass to glass by 0.6 to 1.2 V, depending on the layer, so only the mean of many is a prediction. A state's shares are as the DFT code divides it among the atoms, and another division would give other shares.", "zero_of_the_shifts": "The blank only adds HfO₂ to HfO₂, which should shift nothing, yet its vacuum step lies 0.26 ± 0.05 V from that of the stack with no layer, for an unknown cause. So the zero of these shifts is unsure by about that much, and those from the blank were mostly more negative than the measured ones.", "threshold_shift_of_all_cells_V": {"mean": -0.002, "standard_error": 0.066, "cells": 128, "mean_from_the_stack_with_no_layer": 0.263}, "r2SCAN": {"vacuum_step_hafnia_less_silica_eV": -1.28, "slab_gap_eV": 2.825, "highest_filled_state_shares": {"O": 0.96, "Si": 0.0, "Hf": 0.04, "Ti": 0.0, "Ta": 0.0}, "lowest_empty_state_shares": {"O": 0.24, "Si": 0.0, "Hf": 0.03, "Ti": 0.7, "Ta": 0.02}, "threshold_shift_V": -0.148, "largest_force_left_eV_per_angstrom": 0.101, "dopants": {"Ta": {"effective_coordination_number": 5.05, "oxygen_bond_angstrom": 1.931, "share_of_its_oxygens_on_Si": 0.55, "share_of_its_oxygens_on_Hf": 0.18}, "Ti": {"effective_coordination_number": 4.86, "oxygen_bond_angstrom": 1.913, "share_of_its_oxygens_on_Si": 0.16, "share_of_its_oxygens_on_Hf": 0.68}}, "Si_O_Si_bridges": 43, "oxygens_on_one_Si": 10, "O_O_bonds": 0}, "structure_from_the_learned_potentials": {"cell_angstrom": [10.5, 10.5, 29.0], "elements": "O Si Si Si O O O Si O O O Si Si O Si O Si Si Si O Si O O Si O O O Si Si O O O O O Si O O Si O O Si O O O O Si O O Si O O O O Si O Si O O O Si Si O O Si O O O O O O O O O O O O O O O Hf O O O Hf O O O Hf O O Hf O Hf O O O O Hf O O O Hf O O Hf O O Hf Hf Hf O O O Hf O Hf O O O O O Hf Hf Hf Hf O O O Hf Hf O O Hf O O O Hf Hf Hf O Hf O O O Ti O Ti O O O O Ti O O O O O O Ti O O Ta O Ti O Ta Ti O O", "tags": "0011110000011011100100011010011000111010011111001101010011111000110111101221211111121212122121112112222112212112212122121212211112221222112122211111111111111111111111111", "positions_angstrom": [[3.377, 3.662, 5.81], [4.443, 4.417, 6.794], [7.189, 6.55, 8.982], [7.161, 1.53, 12.77], [8.537, 0.969, 13.513], [1.505, 5.731, 12.096], [4.053, 10.207, 8.258], [3.452, 9.07, 7.256], [10.32, 10.194, 5.623], [0.429, 7.787, 6.906], [9.6, 4.135, 7.121], [5.34, 8.703, 11.452], [4.823, 0.364, 9.49], [0.727, 4.237, 5.166], [5.976, 4.224, 13.764], [4.411, 1.88, 9.861], [1.022, 7.178, 11.389], [1.226, 7.245, 8.255], [0.24, 4.218, 8.24], [5.957, 5.444, 12.706], [5.361, 7.169, 6.738], [0.87, 9.965, 8.078], [9.397, 2.346, 5.132], [9.513, 10.204, 13.068], [0.708, 1.272, 9.955], [4.699, 8.564, 6.351], [7.512, 1.324, 11.194], [9.644, 3.925, 5.534], [10.428, 0.563, 8.753], [4.985, 7.188, 10.98], [8.962, 0.001, 9.268], [4.219, 6.012, 6.671], [7.773, 5.666, 7.766], [6.551, 6.678, 5.746], [0.857, 2.786, 10.529], [6.95, 3.078, 13.153], [10.293, 3.702, 9.691], [0.819, 9.331, 6.578], [6.46, 4.776, 15.213], [2.749, 7.837, 8.093], [1.814, 3.294, 6.012], [9.098, 9.607, 11.591], [8.876, 2.866, 15.84], [5.104, 8.717, 13.028], [10.388, 7.268, 18.311], [5.505, 5.65, 11.18], [6.019, 4.172, 6.401], [0.948, 5.666, 8.351], [7.6, 0.082, 10.156], [6.398, 0.347, 9.097], [9.992, 1.498, 7.5], [1.967, 7.973, 12.521], [1.41, 1.772, 5.602], [3.856, 3.399, 9.794], [2.364, 9.515, 6.127], [7.235, 5.285, 6.256], [4.476, 4.453, 10.846], [2.313, 3.345, 10.209], [1.0, 7.643, 9.85], [1.845, 6.601, 13.504], [8.473, 8.062, 11.299], [4.112, 3.984, 8.318], [5.928, 7.349, 8.266], [10.37, 1.303, 5.918], [8.326, 7.451, 9.756], [0.602, 2.825, 12.103], [1.483, 3.366, 7.61], [6.921, 9.132, 10.899], [4.493, 9.871, 10.734], [9.937, 7.271, 11.824], [6.696, 5.497, 10.1], [8.346, 4.826, 5.14], [2.789, 2.033, 14.147], [3.347, 5.254, 22.05], [10.346, 0.003, 22.047], [8.288, 1.12, 20.19], [6.846, 7.781, 21.86], [4.638, 9.219, 19.483], [5.054, 6.513, 20.208], [3.282, 0.344, 19.414], [2.261, 2.946, 16.559], [1.638, 1.289, 20.197], [5.222, 1.068, 20.177], [10.347, 3.78, 23.436], [5.322, 8.244, 15.636], [8.595, 2.486, 23.807], [10.087, 1.774, 17.742], [1.596, 1.116, 22.33], [2.96, 5.98, 14.554], [5.096, 7.738, 23.815], [3.347, 3.778, 23.432], [0.527, 6.847, 14.385], [5.098, 1.115, 22.33], [5.999, 6.684, 17.444], [1.573, 6.62, 20.228], [10.208, 10.083, 19.078], [3.345, 2.527, 21.846], [0.273, 8.31, 19.867], [7.126, 2.304, 18.069], [1.6, 4.926, 23.866], [3.346, 0.0, 22.044], [8.596, 6.372, 22.347], [1.596, 2.486, 23.8], [6.635, 10.369, 17.764], [4.37, 6.598, 16.292], [8.597, 10.183, 23.864], [10.347, 5.256, 22.054], [6.836, 6.219, 19.261], [10.346, 9.035, 23.442], [5.246, 3.041, 17.477], [9.47, 9.041, 14.133], [5.096, 2.485, 23.802], [10.339, 2.531, 21.849], [7.619, 1.216, 16.386], [5.097, 4.925, 23.865], [9.933, 5.386, 18.84], [10.338, 7.782, 21.861], [8.594, 7.74, 23.822], [5.916, 2.116, 15.884], [6.845, 2.529, 21.847], [6.917, 10.059, 15.293], [8.596, 1.119, 22.332], [6.548, 9.981, 19.662], [5.099, 6.367, 22.343], [6.848, 3.778, 23.435], [2.108, 9.134, 19.803], [7.318, 8.24, 18.895], [2.017, 10.468, 17.573], [7.078, 8.502, 16.743], [3.347, 9.034, 23.439], [6.848, 5.254, 22.052], [1.598, 10.181, 23.861], [10.326, 2.156, 19.75], [5.095, 10.181, 23.861], [1.594, 7.739, 23.814], [8.598, 4.927, 23.868], [8.348, 4.862, 15.878], [3.375, 7.509, 19.65], [6.847, 9.033, 23.441], [0.657, 3.771, 19.016], [1.597, 6.368, 22.344], [6.847, 0.001, 22.047], [3.344, 7.779, 21.858], [8.676, 6.351, 20.233], [7.197, 2.838, 19.878], [3.215, 7.14, 17.703], [2.99, 3.95, 15.011], [8.751, 3.674, 19.912], [0.77, 1.109, 15.596], [10.329, 4.85, 16.789], [8.124, 5.306, 17.894], [5.298, 9.9, 14.409], [3.794, 10.465, 15.338], [4.15, 4.522, 16.481], [0.505, 0.305, 12.98], [3.946, 1.558, 17.845], [5.951, 4.117, 19.223], [8.947, 5.24, 14.04], [2.735, 1.036, 16.276], [4.419, 3.791, 13.937], [7.751, 7.467, 12.631], [9.159, 7.106, 13.96], [5.854, 0.712, 13.201], [0.002, 0.011, 17.353], [0.913, 3.7, 14.679], [1.021, 1.967, 13.758], [0.343, 3.155, 16.523], [8.961, 9.964, 16.671], [8.265, 7.144, 15.686]]}, "structure_after_r2SCAN": {"cell_angstrom": [10.5, 10.5, 29.0], "elements": "O Si Si Si O O O Si O O O Si Si O Si O Si Si Si O Si O O Si O O O Si Si O O O O O Si O O Si O O Si O O O O Si O O Si O O O O Si O Si O O O Si Si O O Si O O O O O O O O O O O O O O O Hf O O O Hf O O O Hf O O Hf O Hf O O O O Hf O O O Hf O O Hf O O Hf Hf Hf O O O Hf O Hf O O O O O Hf Hf Hf Hf O O O Hf Hf O O Hf O O O Hf Hf Hf O Hf O O O Ti O Ti O O O O Ti O O O O O O Ti O O Ta O Ti O Ta Ti O O", "tags": "0011110000011011100100011010011000111010011111001101010011111000110111101221211111121212122121112112222112212112212122121212211112221222112122211111111111111111111111111", "positions_angstrom": [[3.377, 3.662, 5.81], [4.443, 4.417, 6.794], [7.185, 6.545, 8.978], [7.137, 1.502, 12.791], [8.519, 0.938, 13.527], [1.478, 5.693, 12.053], [4.053, 10.207, 8.258], [3.452, 9.07, 7.256], [10.32, 10.194, 5.623], [0.429, 7.787, 6.906], [9.6, 4.135, 7.121], [5.324, 8.678, 11.437], [4.833, 0.351, 9.492], [0.727, 4.237, 5.166], [5.899, 4.182, 13.742], [4.426, 1.869, 9.846], [1.035, 7.165, 11.382], [1.226, 7.245, 8.255], [0.24, 4.218, 8.24], [5.877, 5.418, 12.703], [5.361, 7.169, 6.738], [0.87, 9.965, 8.078], [9.397, 2.346, 5.132], [9.474, 10.159, 13.069], [0.7, 1.267, 9.96], [4.699, 8.564, 6.351], [7.484, 1.297, 11.214], [9.644, 3.925, 5.534], [10.428, 0.563, 8.753], [4.939, 7.173, 10.952], [8.966, -0.003, 9.272], [4.219, 6.012, 6.671], [7.773, 5.666, 7.766], [6.551, 6.678, 5.746], [0.855, 2.778, 10.538], [6.912, 3.054, 13.157], [10.298, 3.696, 9.695], [0.819, 9.331, 6.578], [6.383, 4.79, 15.174], [2.749, 7.837, 8.093], [1.814, 3.294, 6.012], [9.04, 9.599, 11.579], [8.857, 2.789, 15.814], [5.122, 8.659, 13.016], [10.302, 7.082, 18.242], [5.475, 5.643, 11.167], [6.019, 4.172, 6.401], [0.948, 5.666, 8.351], [7.612, 0.052, 10.18], [6.408, 0.311, 9.118], [9.992, 1.498, 7.5], [2.001, 7.911, 12.525], [1.41, 1.772, 5.602], [3.853, 3.379, 9.783], [2.364, 9.515, 6.127], [7.235, 5.285, 6.256], [4.468, 4.434, 10.83], [2.315, 3.317, 10.208], [1.009, 7.643, 9.85], [1.849, 6.52, 13.478], [8.463, 8.03, 11.278], [4.112, 3.984, 8.318], [5.928, 7.349, 8.266], [10.37, 1.303, 5.918], [8.337, 7.442, 9.731], [0.604, 2.786, 12.115], [1.483, 3.366, 7.61], [6.906, 9.08, 10.895], [4.492, 9.868, 10.742], [9.95, 7.291, 11.808], [6.694, 5.511, 10.115], [8.346, 4.826, 5.14], [2.719, 1.907, 14.157], [3.292, 5.011, 21.982], [10.291, -0.24, 21.979], [8.251, 0.888, 20.15], [6.791, 7.538, 21.791], [4.576, 8.996, 19.378], [5.001, 6.299, 20.145], [3.219, 0.109, 19.34], [2.225, 2.786, 16.581], [1.576, 1.07, 20.128], [5.131, 0.835, 20.132], [10.292, 3.537, 23.367], [5.331, 8.123, 15.594], [8.54, 2.243, 23.739], [9.745, 1.45, 17.634], [1.542, 0.874, 22.261], [2.956, 5.873, 14.516], [5.041, 7.496, 23.747], [3.292, 3.536, 23.364], [0.522, 6.779, 14.351], [5.044, 0.873, 22.261], [6.024, 6.539, 17.398], [1.494, 6.364, 20.13], [10.212, 9.948, 19.042], [3.29, 2.284, 21.778], [0.208, 8.098, 19.798], [7.071, 2.119, 18.118], [1.546, 4.683, 23.798], [3.292, -0.242, 21.976], [8.542, 6.129, 22.278], [1.541, 2.243, 23.732], [6.65, 10.215, 17.75], [4.444, 6.423, 16.208], [8.542, 9.94, 23.795], [10.293, 5.013, 21.986], [6.807, 6.073, 19.211], [10.291, 8.793, 23.374], [5.219, 2.863, 17.482], [9.401, 8.967, 14.102], [5.042, 2.242, 23.733], [10.284, 2.288, 21.78], [7.673, 1.09, 16.442], [5.042, 4.682, 23.797], [9.896, 5.164, 18.75], [10.283, 7.54, 21.792], [8.539, 7.497, 23.753], [6.013, 2.05, 15.903], [6.79, 2.286, 21.779], [6.933, 9.975, 15.302], [8.541, 0.876, 22.264], [6.474, 9.785, 19.62], [5.044, 6.125, 22.275], [6.793, 3.535, 23.366], [2.05, 8.889, 19.722], [7.306, 8.079, 18.881], [1.962, 10.293, 17.526], [7.084, 8.367, 16.704], [3.292, 8.791, 23.37], [6.794, 5.011, 21.983], [1.543, 9.938, 23.792], [10.196, 1.725, 19.649], [5.041, 9.938, 23.793], [1.539, 7.497, 23.745], [8.544, 4.684, 23.799], [8.324, 4.755, 15.799], [3.326, 7.273, 19.558], [6.792, 8.791, 23.373], [0.48, 3.334, 18.619], [1.542, 6.126, 22.275], [6.793, -0.242, 21.979], [3.29, 7.536, 21.79], [8.652, 6.133, 20.169], [7.175, 2.712, 19.866], [3.244, 6.929, 17.61], [2.94, 3.828, 15.019], [8.789, 3.432, 19.877], [0.682, 1.011, 15.626], [10.282, 4.765, 16.717], [8.082, 5.099, 17.865], [5.315, 9.819, 14.418], [3.799, 10.378, 15.327], [4.129, 4.34, 16.47], [0.465, 0.247, 12.999], [3.93, 1.355, 17.792], [5.935, 3.964, 19.215], [8.927, 5.149, 13.965], [2.684, 0.908, 16.25], [4.366, 3.672, 13.911], [7.748, 7.37, 12.58], [9.154, 7.015, 13.911], [5.852, 0.664, 13.236], [-0.04, -0.228, 17.24], [0.935, 3.64, 14.715], [0.945, 1.926, 13.786], [0.274, 3.004, 16.666], [8.948, 9.62, 16.651], [8.267, 7.012, 15.646]]}, "run_times": ["melt and quench of 2 cells with the learned potential PET-MAD, 64 runs (169 atoms): 2,321 to 8,262 s each on 4 vCPUs (AMD EPYC, Intel Xeon).", "r²SCAN relaxation, 128 runs (169 atoms): 108 to 1,834 s each on 16 vCPUs (AMD EPYC, Intel Xeon).", "HSE06 single point, 4 runs (169 atoms): 456 to 996 s each on 16 vCPUs (AMD EPYC, Intel Xeon)."]}